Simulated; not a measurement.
{"formula": "LaPtF7", "space_group": "P2_1/c", "property": "band gap under pressure", "method": {"name": "r²SCAN, from cells of slightly less and more volume with the shape and atoms relaxed, at 0 K", "program": "dft", "known_error": "In our tests of r²SCAN on nine mostly stiff crystals without moments, the gap's dE/d ln V was on average 1.0 eV from the measured one and its dE/dP 7 meV per GPa, though a soft crystal's error per GPa can be many times that."}, "notes": ["The slopes leave out spin–orbit coupling, which can change them.", "The remaining notes are on the crystal's structure and ground state.", "In our tests on compounds of Rh, Ir, Pd, Pt or Au with oxygen or a halogen, the gap in r²SCAN was typically 30 to 50% narrower than HSE06's, which may itself be too wide.", "With spin–orbit coupling a gap in r²SCAN is usually too narrow, so it needn't be nearer the real one than the gap without."], "caution": "The crystal's structure or ground state is in some doubt; see the notes after the results.", "structure": {"cell": {"a": 9.257, "b": 5.623, "c": 12.416, "beta": 118.45}, "sites": [["La", "4e", 0.1896, 0.2387, 0.2637], ["Pt", "4e", 0.2732, 0.7441, 0.0421], ["F", "4e", 0.0353, 0.7429, 0.9519], ["F", "4e", 0.0376, 0.608, 0.7303], ["F", "4e", 0.2608, 0.5644, 0.1707], ["F", "4e", 0.2717, 0.0337, 0.1262], ["F", "4e", 0.2799, 0.0495, 0.4624], ["F", "4e", 0.2893, 0.5728, 0.4159], ["F", "4e", 0.489, 0.2364, 0.3645]], "relaxed_in": "r²SCAN", "starting_structure": "a guess, made by putting other elements into another crystal's structure, and relaxing or resizing it with learned potentials"}, "values": {"gap_slope_with_pressure_meV_per_GPa": 27.0, "gap_slope_with_log_volume_eV": -1.02, "least_direct_gap_slope_with_log_volume_eV": -1.03, "hydrostatic_bulk_modulus_GPa": 37.6}, "ground_state": {"method": "r²SCAN", "program": "dft", "energy_above_hull_meV_per_atom": 0, "band_gap_eV": 3.11, "band_gap_with_spin_orbit_eV": 2.88, "magnetic_order": "none"}, "notes_on_the_results": {"notes": ["With 2% less and more volume (steps of 0.02 in ln V), and the shape and atoms relaxed, the pressure changes by +0.76 and −0.74 GPa, which is a bulk modulus of 37.6 GPa. Each 1% of volume changes a by 0.13%, b by 0.78% and c by 0.03%, and the angles too.", "The r²SCAN gap changes by +17 meV when squeezed and by −23 meV when stretched, so dE/d ln V is −1.02 eV and dE/dP is 27.0 meV per GPa.", "The least direct gap changes by +22 meV when squeezed and by −19 meV when stretched, so its dE/d ln V is −1.03 eV and its dE/dP is 27.4 meV per GPa.", "The remaining notes are on the crystal's structure and ground state.", "The ground state's band edges weren't searched for again with spin–orbit coupling, so its gap with that may be too wide."]}, "run_times": {"this_property": ["r²SCAN relaxation in a fixed cell, 9 runs (36 atoms, 72 k-points): from 34 s (4 steps) to 2.0 min (5 steps) on 16 vCPUs, summing to 8.7 min.", "r²SCAN single point with band energies, 3 runs (36 atoms): from 9 s (24 k-points, bands at 35 k-points) to 45 s (18 k-points, bands at 35 k-points) on 16 vCPUs, summing to 94 s.", "Together these used 2.7 vCPU-hours."]}}